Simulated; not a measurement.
{"formula": "Cu4(NH3)(CN2)2", "space_group": "P6_3mc", "property": "lattice thermal conductivity", "of": {"temperature_K": 600}, "method": {"name": "the phonons' Boltzmann equation with three-phonon, four-phonon and isotope scattering, and wave-like tunnelling between branches, on forces from r²SCAN", "program": "The DFT code, phono3py 4.13 and FourPhonon 1.3, with our own scripts for the force constants", "known_error": "In our tests near 300 K, some in PBEsol, crystals that were too anharmonic for this method or had imaginary modes came out at 0.3 to 4 times the measured value."}, "notes": ["The crystal is taken as perfectly ordered, and any mixing of its elements on one kind of site, as in a solid solution, would usually lower the conductivity, and greatly if their masses differ widely.", "An element's sites are numbered in the order in which the structure lists them.", "Wavevectors q are in the reciprocal axes of the conventional cell.", "The remaining notes are on the crystal's structure and ground state.", "The gap in r²SCAN is typically 20 to 30% too narrow, by our tests."], "caution": "Some of these results are doubtful; see the notes after them.", "structure": {"cell": {"a": 5.616, "c": 10.948}, "sites": [["Cu", "2b", "1/3", "2/3", 0], ["Cu", "6c", 0.1678, 0.8322, 0.4826], ["C", "2a", 0, 0, 0.1874], ["C", "2b", "1/3", "2/3", 0.2758], ["N", "2a", 0, 0, 0.0704], ["N", "2a", 0, 0, 0.296], ["N", "2b", "1/3", "2/3", 0.1681], ["N", "2b", "1/3", "2/3", 0.3927], ["N", "2b", "1/3", "2/3", 0.8228], ["H", "6c", 0.2355, 0.7645, 0.7893]], "relaxed_in": "r²SCAN", "starting_structure": "a calculated one from the Open Quantum Materials Database"}, "values": {"conductivity_W_per_m_K": null}, "ground_state": {"method": "r²SCAN", "program": "dft", "energy_above_hull_meV_per_atom": 180, "magnetic_order": "none"}, "notes_on_the_results": {"notes": ["The conductivity isn't settled, since the calculation gives its phonons a mean width of 25.7% of their frequencies, counting none as over 100%, which is too wide for the method, whose limit is 8%. That width may be the method's error, since the crystal has stiff bonds, with phonons up to 3466 cm⁻¹, and where such bonds swing, as in a molecular ion, this method can overstate four-phonon scattering. Without four-phonon scattering, whose calculated rates are unsure once they are so high, the mean width would be 4.1%. The fitted force constants give no imaginary phonon.", "The solution itself came to 1.58 W/(m K), as a mean over directions. That and the figures below may be far off, and count as no values. In our tests, crystals that were too anharmonic mostly came out at 0.4 to 0.9 times their measured conductivities, but CuI at 4 times. The force constants were fitted to the forces in 50 randomly displaced supercells, with Born charges found by perturbation theory with r²SCAN.", "By direction, the solution came to 1.44 W/(m K) in the plane of a and b, and 1.85 along c.", "The heat capacity is 3.01 MJ/(m³ K). In displacements as large as classical thermal motion's, the cubic forces are 26% of the harmonic ones. The strongest bonds set that figure, which says little of a loosely held atom. Over all the modes, most of which carry little heat, the phonons' widths are on average 25.7% of their frequencies, and would be 4.1% without four-phonon scattering. Four-phonon collisions make 36% of the scattering of those that carry the heat.", "Half of the heat is carried by phonons below 38 cm⁻¹, and nine tenths below 114, in a spectrum that reaches 3466 and whose widest gap runs from 2239 to 3365. Half is carried by free paths of over 6.4 nm, in modes that hold 0.53% of the heat capacity. Half is carried by phonons that are faster than 2.0 km/s, and half by those that live longer than 2.6 ps. These medians follow whichever modes still carry the heat, so more scattering can raise them.", "By frequency, in steps of 50 cm⁻¹ from zero, the shares of the heat are 65, 23, 4, 2, 1, 0 and 2%, with 3% above 350. By branch, counted from the lowest at each wavevector, the first 6 carry 14, 25, 22, 11, 8 and 3%, and the other 78 together 16%.", "These are the 8 modes with the largest shares of the heat on this mesh of 245 wavevectors, each with its number of equivalent wavevectors, its frequency, speed and lifetime, and their joint share: branch 2 at q = (1/7, 0, 0), ×6, 20 cm⁻¹, 2.0 km/s, 15 ps, 10.2%; branch 3 at q = (1/7, 0, 0), ×6, 37 cm⁻¹, 3.5 km/s, 3.4 ps, 6.9%; branch 4 at q = (1/7, 0, 1/5), ×12, 44 cm⁻¹, 3.2 km/s, 2.6 ps, 6.7%; branch 3 at q = (0, 0, 1/5), ×2, 32 cm⁻¹, 4.9 km/s, 8.7 ps, 6.6%; branch 2 at q = (1/7, 0, 1/5), ×12, 27 cm⁻¹, 2.3 km/s, 4.6 ps, 6.3%; branch 1 at q = (1/7, 0, 1/5), ×12, 21 cm⁻¹, 1.7 km/s, 4.1 ps, 3.1%; branch 1 at q = (1/7, 0, 0), ×6, 17 cm⁻¹, 1.7 km/s, 6.0 ps, 2.9%; branch 3 at q = (1/7, 0, 2/5), ×12, 36 cm⁻¹, 2.3 km/s, 2.7 ps, 2.8%. The modes nearest Γ also stand for the longer waves that the mesh misses, so their shares, and those of the lowest frequencies, depend on the mesh. The four-phonon rates are sampled at random, so the lifetime and share of a mode that is scattered mostly that way can be far off.", "It would be 23% higher without four-phonon scattering, the same with one isotope of each element, and the same by relaxation times. Tunnelling between modes gives 73% of it, or 1.1 W/(m K), which is left out of the shares of the heat above. Our own correction for the longest sound waves, which phono3py's mesh samples poorly, gives 5% of the conductivity. In grains of 100 nm, whose walls scatter every phonon, it is 1.53 W/(m K), or 97% as much. That includes 1.1 W/(m K) of tunnelling, which was calculated again with the walls' scattering added to the modes' widths. Of the heat in those grains, tunnelling aside, half is carried below 43 cm⁻¹ and nine tenths below 136, and the lowest three branches carry 58%. With tunnelling, the conductivity within such a grain is 1.40 W/(m K) along a, 1.40 along b and 1.79 along c. Tunnelling isn't calculated again for the mean values without four-phonon scattering and with one isotope of each element, but is held at 1.1 W/(m K).", "By the fitted force constants, the lowest optical mode at Γ is 36 cm⁻¹, moving the atoms mostly perpendicular to c, with 90% of its kinetic energy on Cu (77% on Cu2 and 14% on Cu1); and the lowest mode of the waves that double the cell, at A, is 27 cm⁻¹, moving the atoms mostly perpendicular to c, with 82% of its kinetic energy on Cu (66% on Cu2 and 16% on Cu1) and 14% on N. Under 40 cm⁻¹ the fit can be off by tens of cm⁻¹, and can hide a weak instability. A mode can be low because its atoms are heavy, so these shares needn't show which atom is held most loosely.", "At 600 K its phonons are strongly damped. Heat then also shifts their frequencies, which is left out, and can change the value by a third or more. The widths and the four-phonon share may be too high, and the conductivity too low, since the crystal has stiff bonds, with phonons up to 3466 cm⁻¹, and where such bonds swing, as in a molecular ion, this method can overstate four-phonon scattering. Hydrogen's zero-point motion is large, and its effect on the force constants is left out. In our test, r²SCAN gave LiH 1.5 times its measured conductivity, and NaH 3 times a pressed pellet's.", "A separate calculation of its harmonic spectrum, by frozen waves, found no imaginary mode at its own wavevectors."]}, "run_times": {"this_property": ["Drawing of randomly displaced supercells: 3 s on 4 vCPUs (AMD EPYC).", "r²SCAN single point, 50 runs: from 8 s (84 atoms, 4 k-points) to 56 s (140 atoms, 6 k-points) on 16 vCPUs (Intel Xeon), summing to 19 min.", "r²SCAN single point, 4 runs (84 atoms, 3 k-points): 19 to 27 s each on 4 vCPUs (Intel Xeon), summing to 84 s.", "r²SCAN DFPT permittivity and Born charges with their ground state (28 atoms, 75 k-points, further k-points of its own for the field's response): 44 s on 16 vCPUs (Intel Xeon).", "phono3py and FourPhonon, phonon Boltzmann transport with three-phonon scattering and randomly sampled four-phonon processes, after a fit of force constants to given forces (28 atoms, 245 three-phonon q-points): 5.6 min on 16 vCPUs (AMD EPYC).", "Together these used 6.9 vCPU-hours."]}}